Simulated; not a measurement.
{"formula": "CaLaCuSeS2", "space_group": "Cmcm", "property": "dielectric response", "method": {"name": "r²SCAN perturbation theory, at 0 K", "program": "dft", "known_error": "In our tests against measurements, in r²SCAN, electronic permittivities over 5, in transition metals' compounds, were typically 16% too high (12 crystals), and static ones under 20 in those compounds were 13% off (10, mostly measured at room temperature)."}, "notes": ["Our six compounds of Cu had electronic permittivities 15 to 38% too high.", "The indices and the reflectance, at normal incidence, hold well below the gap and above the vibrations, and the polarisability is by Clausius and Mossotti's relation. A single permittivity is a mean over directions, and the single index and the reflectance follow from the mean electronic permittivity. The principal indices are listed lowest first, and the birefringence is their spread.", "Tensors have x along a and y in the plane of a and b, and a Born tensor is that of the atom at its site's listed position, with a row for each direction of the field.", "The listed frequencies are harmonic, at Γ and transverse, with each degenerate set given once. Stability away from Γ wasn't calculated.", "The remaining notes are on the crystal's structure and ground state.", "r²SCAN puts Cu's and Ag's filled d levels too high, so such a compound's gap is typically 0.6 to 1.1 eV too narrow, and can close."], "caution": "Some of these results are doubtful; see the notes after them.", "structure": {"cell": {"a": 3.995, "b": 12.838, "c": 11.2}, "sites": [["Ca", "4c", 0, 0.2326, 0.25], ["La", "4a", 0, 0, 0], ["Cu", "4c", 0, 0.5244, 0.25], ["Se", "4c", 0, 0.9072, 0.25], ["S", "8f", 0, 0.3611, 0.5911]], "relaxed_in": "r²SCAN", "starting_structure": "a calculated one from the Open Quantum Materials Database"}, "values": {"static_permittivity": 14.7, "electronic_permittivity": 6.23, "ionic_permittivity": 8.45, "refractive_index": 2.5, "principal_refractive_indices": [2.371, 2.551, 2.559], "birefringence": 0.188, "reflectance_below_the_gap": 0.183, "electronic_polarisability_Å3_per_formula_unit": 21.8, "static_permittivity_tensor": [[15.3, 0, 0], [0, 12.4, 0], [0, 0, 16.4]], "electronic_permittivity_tensor": [[6.55, 0, 0], [0, 5.62, 0], [0, 0, 6.51]], "born_charges_e": [{"site": "Ca", "mean": 2.74, "tensor": [[2.93, 0, 0], [0, 3.25, 0], [0, 0, 2.04]]}, {"site": "La", "mean": 3.92, "tensor": [[4.35, 0, 0], [0, 2.41, 0.22], [0, 0.79, 4.99]]}, {"site": "Cu", "mean": 0.32, "tensor": [[0.52, 0, 0], [0, 0.45, 0], [0, 0, -0.02]]}, {"site": "Se", "mean": -2.28, "tensor": [[-2.19, 0, 0], [0, -2.0, 0], [0, 0, -2.66]]}, {"site": "S", "mean": -2.34, "tensor": [[-2.81, 0, 0], [0, -2.06, 0.39], [0, 0.7, -2.17]]}], "infrared_active_frequencies_cm-1": [57, 82, 98, 104, 125, 131, 146, 148, 149, 168, 171, 203, 209, 249, 257, 284], "permittivity_that_each_adds": [0.02, 0.14, 0.43, 0.86, 0.01, 0.0, 1.54, 0.0, 0.59, 0.0, 1.45, 2.17, 0.87, 0.0, 0.28, 0.09], "other_optical_frequencies_cm-1": [64, 65, 73, 88, 122, 132, 149, 153, 155, 170, 190, 207, 217, 251, 265, 269, 275], "highest_polar_longitudinal_frequency_cm-1": 307}, "ground_state": {"method": "r²SCAN", "program": "dft", "energy_above_hull_meV_per_atom": 69, "magnetic_order": "none"}, "notes_on_the_results": {"notes": ["The k-mesh may be coarse for the vibrations. It wasn't refined further, since a small error in their forces would change the static permittivity by under 4%.", "Of the 8.45 that the ions add to the mean permittivity, 2.17 comes from the vibration at 203 cm⁻¹ (kinetic energy 74% S, 13% Ca and 12% La), 1.54 from that at 146 cm⁻¹ (62% Se, 25% La and 11% Ca) and 1.45 from that at 171 cm⁻¹ (69% Ca and 18% Se). The lowest vibration that adds 0.1 or more is at 82 cm⁻¹ (48% Cu, 36% La and 11% Se), and adds 0.14. The polar vibrations' mean frequency, weighted by what each adds and taken over inverse squares, is 150 cm⁻¹.", "The lowest optical vibration's kinetic energy is 67% La, 13% Ca and 12% S, and the highest one's 84% S and 11% La.", "The structure's symmetry forbids piezoelectricity."]}, "run_times": {"this_property": ["r²SCAN DFPT Γ-point phonons, permittivity and Born charges with their ground state (12 atoms, 81 k-points, further k-points of its own for the field's response): 1.9 min on 16 vCPUs (Intel Xeon)."]}}